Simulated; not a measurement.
{"formula": "YSbSe3", "space_group": "P2_1/m", "property": "infrared spectrum", "method": {"name": "r²SCAN+rVV10, from the harmonic vibrations at Γ and the Born charges, with the response to a field in r²SCAN", "program": "dft", "known_error": "In our tests of r²SCAN on 200 measured infrared and Raman lines of 41 crystals, half of the frequencies were within 1.6% and nine in ten within 7%, soft ones worst, but no intensity was compared with a measurement."}, "notes": ["By symmetry, the optical modes are 10Ag + 5Bg, seen in Raman spectra alone; and 4Au + 8Bu, seen in infrared spectra alone.", "Only a few kinds of bond are examined in naming a mode's motion, so it may also stretch others.", "The lines are at their harmonic, transverse frequencies. Stability away from Γ wasn't calculated. Intensities are areas, averaged over directions and for a mole of the formula as it's written. A relative one has the largest as 100, and is null where symmetry forbids the line. Brackets give the direction of the field that is absorbed. Only the main shares of the kinetic energy are given.", "The values leave out spin–orbit coupling.", "The remaining notes are on the crystal's structure and ground state.", "Without spin–orbit coupling, a narrow gap in r²SCAN+rVV10 of a compound of Sb, Te, Hg or Tl can be too wide as well as too narrow."], "values": {"infrared_active_lines": 12, "strongest_line_cm-1": 163, "its_intensity_km_per_mol": 397, "total_intensity_km_per_mol": 1597, "highest_polar_longitudinal_frequency_cm-1": 230, "lines": [{"frequency_cm-1": 49, "symmetry": "Bg", "relative_intensity": null, "raman_active": true, "kinetic_energy": "Sb 65%, Se 30%"}, {"frequency_cm-1": 54, "symmetry": "Ag", "relative_intensity": null, "raman_active": true, "kinetic_energy": "Se 43%, Sb 37%, Y 19%"}, {"frequency_cm-1": 60, "symmetry": "Ag", "relative_intensity": null, "raman_active": true, "kinetic_energy": "Sb 53%, Se 38%"}, {"frequency_cm-1": 68, "symmetry": "Au (∥ b)", "relative_intensity": 11, "raman_active": false, "kinetic_energy": "Sb 47%, Se 33%, Y 21%"}, {"frequency_cm-1": 68, "symmetry": "Bg", "relative_intensity": null, "raman_active": true, "kinetic_energy": "Se 54%, Y 37%"}, {"frequency_cm-1": 73, "symmetry": "Bu (⊥ b)", "relative_intensity": 0, "raman_active": false, "kinetic_energy": "Sb 37%, Y 34%, Se 29%"}, {"frequency_cm-1": 87, "symmetry": "Ag", "relative_intensity": null, "raman_active": true, "kinetic_energy": "Se 68%, Y 16%, Sb 15%"}, {"frequency_cm-1": 100, "symmetry": "Ag", "relative_intensity": null, "raman_active": true, "kinetic_energy": "Se 60%, Y 26%"}, {"frequency_cm-1": 103, "symmetry": "Bu (⊥ b)", "relative_intensity": 13, "raman_active": false, "kinetic_energy": "Se 70%, Sb 25%"}, {"frequency_cm-1": 114, "symmetry": "Au (∥ b)", "relative_intensity": 69, "raman_active": false, "kinetic_energy": "Se 86%"}, {"frequency_cm-1": 124, "symmetry": "Bg", "relative_intensity": null, "raman_active": true, "kinetic_energy": "Se 78%, Sb 18%", "motion": "stretches Sb–Se"}, {"frequency_cm-1": 129, "symmetry": "Bu (⊥ b)", "relative_intensity": 4, "raman_active": false, "kinetic_energy": "Se 98%"}, {"frequency_cm-1": 132, "symmetry": "Ag", "relative_intensity": null, "raman_active": true, "kinetic_energy": "Se 92%"}, {"frequency_cm-1": 137, "symmetry": "Bg", "relative_intensity": null, "raman_active": true, "kinetic_energy": "Se 91%"}, {"frequency_cm-1": 139, "symmetry": "Au (∥ b)", "relative_intensity": 32, "raman_active": false, "kinetic_energy": "Se 87%", "motion": "stretches Sb–Se"}, {"frequency_cm-1": 151, "symmetry": "Ag", "relative_intensity": null, "raman_active": true, "kinetic_energy": "Se 72%, Y 21%"}, {"frequency_cm-1": 155, "symmetry": "Bu (⊥ b)", "relative_intensity": 48, "raman_active": false, "kinetic_energy": "Se 75%, Y 23%"}, {"frequency_cm-1": 158, "symmetry": "Au (∥ b)", "relative_intensity": 80, "raman_active": false, "kinetic_energy": "Y 58%, Se 42%"}, {"frequency_cm-1": 160, "symmetry": "Bg", "relative_intensity": null, "raman_active": true, "kinetic_energy": "Y 49%, Se 47%"}, {"frequency_cm-1": 162, "symmetry": "Ag", "relative_intensity": null, "raman_active": true, "kinetic_energy": "Se 55%, Y 43%"}, {"frequency_cm-1": 163, "symmetry": "Bu (⊥ b)", "relative_intensity": 100, "raman_active": false, "kinetic_energy": "Se 69%, Y 19%"}, {"frequency_cm-1": 172, "symmetry": "Ag", "relative_intensity": null, "raman_active": true, "kinetic_energy": "Se 83%"}, {"frequency_cm-1": 180, "symmetry": "Bu (⊥ b)", "relative_intensity": 6, "raman_active": false, "kinetic_energy": "Se 73%"}, {"frequency_cm-1": 198, "symmetry": "Ag", "relative_intensity": null, "raman_active": true, "kinetic_energy": "Se 47%, Sb 41%", "motion": "stretches Sb–Se"}, {"frequency_cm-1": 204, "symmetry": "Bu (⊥ b)", "relative_intensity": 23, "raman_active": false, "kinetic_energy": "Se 49%, Sb 34%, Y 16%", "motion": "stretches Sb–Se"}, {"frequency_cm-1": 213, "symmetry": "Bu (⊥ b)", "relative_intensity": 17, "raman_active": false, "kinetic_energy": "Y 47%, Se 30%, Sb 22%"}, {"frequency_cm-1": 219, "symmetry": "Ag", "relative_intensity": null, "raman_active": true, "kinetic_energy": "Se 43%, Y 31%, Sb 27%"}]}, "structure": {"cell": {"a": 7.237, "b": 4.044, "c": 9.69, "beta": 90.37}, "sites": [["Y", "2e", 0.0745, 0.25, 0.1839], ["Sb", "2e", 0.4128, 0.25, 0.7979], ["Se", "2e", 0.1, 0.25, 0.6569], ["Se", "2e", 0.4211, 0.25, 0.3424], ["Se", "2e", 0.7718, 0.25, 0.9921]], "relaxed_in": "r²SCAN+rVV10", "starting_structure": "a calculated one from the Alexandria database"}, "ground_state": {"method": "r²SCAN+rVV10", "program": "dft", "energy_above_hull_meV_per_atom": 30, "magnetic_order": "none"}, "notes_on_the_results": {"notes": ["The Born charges, as means over directions and each element's atoms, are 3.47 for Y, 3.82 for Sb and −2.43 for Se. A line's dipole needn't follow from the mean Born charges, since their principal values run from 2.15 to 4.39 for Y, from 1.83 to 5.34 for Sb and from −3.83 to −0.58 for Se."]}, "run_times": {"this_property": ["r²SCAN+rVV10 finite-difference Γ-point phonons with their ground state (10 atoms, 96 k-points): 2.3 min on 16 vCPUs (Intel Xeon).", "r²SCAN DFPT permittivity and Born charges with their ground state (10 atoms, 96 k-points, further k-points of its own for the field's response): 2.0 min on 4 vCPUs (Intel Xeon 6975P-C).", "Together these used 46 vCPU-minutes."]}}